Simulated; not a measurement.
{"property": "formation energy and charge levels of a defect in a 2D semiconductor or insulator", "host": "monolayer MoS₂ (2H)", "formula": "MoS2", "defect": "F on a site of S", "symbol": "F_S", "series": ["Atoms on a site of S, in monolayer MoS₂, with what is put in changing", "Monolayers with F on the site of an anion, with the host changing", "F_S in monolayer MoS₂, with the biaxial strain changing"], "method": "Plane-wave PAW DFT in our DFT code, on a free-standing monolayer that repeats only in its plane, with no symmetry and no vibrations. r²SCAN+rVV10 made 63 rough relaxations in a cell of 48 sites at one k-point, from different sites, remade bonds, random moves and net spins, and from the lowest neutral shapes among 120 relaxations in the learned potential PET-MAD and in another. r²SCAN+rVV10 relaxed the lowest few at each charge in the main cell of 108 sites at Γ, and HSE06, which has no dispersion here, relaxed the lowest few of those, and each charge's shape at the next. r²SCAN+rVV10 also tried HSE06's lowest. rev-vdW-DF2 relaxed only r²SCAN+rVV10's lowest, or failing that HSE06's. Each of these three functionals has its own lattice, which is held. Forces were brought under 0.025 eV/Å. The charges from −2 to +2 were tried. The screened hybrid is a single point on HSE06's structure. It is r²SCAN with a share of exact exchange that follows the sheet's calculated screening, from 6% at short range to 100% at long range. Spin–orbit coupling is only in the values that name it, which are single points with any moment along the normal. Each listed charge's lowest state in the main cell was tested by our DFT code's search for lower electronic states. A charged cell is corrected to a lone defect by our own form of the dielectric-slab correction (after Komsa and others, Phys. Rev. X 4, 031044), with r²SCAN+rVV10's static polarisabilities and the far atoms' potentials.", "lab_check_and_known_error": "This kind missed its lab check for levels, sites and ionisation energies, and passed it for the type of doping. The levels were measured by tunnelling in Mo and W dichalcogenides on substrates, while these sheets are free, and are themselves uncertain by 0.1 to 0.35 eV. With spin–orbit shifts added, HSE06's one-electron levels missed 21 measured depths by 0.30 eV on average (14% of the gap, against a mark of 10%), mostly by being shallower, and ordered 87% of clearly different pairs rightly. Its charge transition levels missed 12 by 0.29 eV (15%), the screened hybrid's by 0.27 (14%), and both ordered only 55% rightly. HSE06 had the measured type of doping in 24 of 26 cases, and the site, shape or spin in 10 of 14, some of them measured on thicker crystals, and two hosts' ionisation energies missed by 3% on average. Before doubtful measurements were set aside those were 25 of 29, 10 of 15 and, for three hosts, 6%. No formation energy was checked against a measurement. In r²SCAN+rVV10, and mostly in Mo and W dichalcogenides, a cell about twice as large moved formation energies and levels by 0.02 eV on average (under 1% of the mean energy or gap), though a shallow carrier's can move by 0.2. In that functional VASP repeated 49 formation energies to 0.02 eV on average (0.7% of their mean size), and 99 levels to under 0.01 eV (0.3% of the gap). In 59 cases from across this kind, a search with three times the starts found an HSE06 state that was over 0.1 eV lower (4% of a typical gap) at 10 of 195 charges, by up to 0.85 eV, though at none in a Mo or W dichalcogenide.", "definitions": "A defect counts as named while its guests stay near their sites and no other atom leaves its own by most of a bond. Other defects of the same atoms, such as swaps, weren't searched in full. Charge transition levels are thermodynamic, between the lowest shapes and spins found at each charge, and include the weakly screened energy of charging a sheet in vacuum. Of the band gaps, only the screened hybrid's and G₀W₀'s have that energy too, so a level just beyond another method's edge (a negative depth) can be inside a free sheet's gap. The screened hybrid's depths can be a few tenths of an eV too large, as its gap is mostly wider than G₀W₀'s and lacks spin–orbit coupling. A substrate or a dielectric would narrow the gap, and make donors and acceptors shallower. A carrier spreads over the cell if its mean weight on the outer half of the atoms is over 60% of that on all. A charge that is only such a carrier isn't counted, and a method that doesn't hold a charge has no value for its levels. A defect that is positive at mid-gap acts as a donor, and one that is negative as an acceptor, while a neutral one may still be a deep trap. There two charges are given where a level lies within 0.1 eV, and a neutral defect's spread carrier counts as given up. The screening length is 2π times the in-plane polarisability. One-electron levels are Kohn–Sham eigenvalues above that method's valence band, aligned by the far atoms with no charge correction. They're among the ten bands on either side of the last filled one, less those that spread over the cell. Without spin or spin–orbit coupling each holds two electrons. HSE06's solid reservoirs have r²SCAN+rVV10's cells, which are scaled to its own minimum unless they hold layers, chains or molecules. In a limit that is rich in one of the host's elements, the monolayer sets the other's, and no further compound is considered. A method in which the monolayer is unstable against its elements has no such limits. Heights count from the bent sheet, and nearest atoms are in Å from the defect's middle, with z along the normal. Moments are Hirshfeld's. A small v is a vacancy.", "notes": ["F_S(-1) has another spin within 0.05 eV in HSE06, so its spin is undecided.", "At the charge +2, r²SCAN+rVV10 didn't hold a further hole at the defect.", "At the charge -2, HSE06 didn't hold a further electron at the defect."], "host_values": {"lattice_constants_Å": {"HSE06": [3.15], "r²SCAN+rVV10": [3.172], "rev-vdW-DF2": [3.17]}, "bonds_in_HSE06_Å": {"Mo–S": [2.39]}, "band_gap_eV": {"HSE06": 2.22, "screened hybrid": 2.75, "r²SCAN+rVV10": 1.77, "rev-vdW-DF2": 1.73, "r²SCAN+rVV10 with spin–orbit coupling": 1.73, "G₀W₀ from r²SCAN, on HSE06's structure": 2.49}, "valence_band_from_the_vacuum_eV": {"HSE06": -6.38, "screened hybrid": -6.66, "r²SCAN+rVV10": -6.16, "rev-vdW-DF2": -6.16, "r²SCAN+rVV10 with spin–orbit coupling": -6.12}, "static_screening_length_in_r²SCAN+rVV10_Å": 42.2, "formation_energy_eV_per_formula_unit": {"HSE06": -2.92, "r²SCAN+rVV10": -2.78, "rev-vdW-DF2": -2.68}}, "formation_energy_when_neutral_eV": {"from F₂ gas and α-S": {"HSE06": -0.34, "r²SCAN+rVV10": -0.65, "rev-vdW-DF2": -0.4}, "on the two limits": "They are lower bounds, since a guest's own compounds with the host's elements may form first, which can raise them by several eV.", "Mo-rich, with F from F₂ gas": {"HSE06": -1.8, "r²SCAN+rVV10": -2.04, "rev-vdW-DF2": -1.74}, "S-rich, with F from F₂ gas": {"HSE06": -0.34, "r²SCAN+rVV10": -0.65, "rev-vdW-DF2": -0.4}}, "charge_with_the_Fermi_level_at_mid_gap": {"HSE06": "+1 or 0", "screened hybrid": "+1 or 0", "r²SCAN+rVV10": "+1 or 0", "rev-vdW-DF2": "+1 or 0"}, "charges_stable_within_the_gap": {"HSE06": [1, 0], "screened hybrid": [1, 0, -1]}, "charge_transition_levels": [{"transition": "(+1/0)", "from_the_vacuum_eV": {"HSE06": -5.26, "screened hybrid": -5.21, "r²SCAN+rVV10": -5.23, "rev-vdW-DF2": -5.22, "r²SCAN+rVV10 with spin–orbit coupling": -5.23}, "above_the_valence_band_eV": {"HSE06": 1.11, "screened hybrid": 1.45, "r²SCAN+rVV10": 0.93, "rev-vdW-DF2": 0.94, "r²SCAN+rVV10 with spin–orbit coupling": 0.89}, "below_the_conduction_band_eV": {"HSE06": 1.11, "screened hybrid": 1.31, "r²SCAN+rVV10": 0.84, "rev-vdW-DF2": 0.79, "r²SCAN+rVV10 with spin–orbit coupling": 0.83}}, {"transition": "(0/-1)", "from_the_vacuum_eV": {"HSE06": -4.12, "screened hybrid": -4.1, "r²SCAN+rVV10": -4.14, "rev-vdW-DF2": -4.15, "r²SCAN+rVV10 with spin–orbit coupling": -4.14}, "above_the_valence_band_eV": {"HSE06": 2.26, "screened hybrid": 2.56, "r²SCAN+rVV10": 2.02, "rev-vdW-DF2": 2.01, "r²SCAN+rVV10 with spin–orbit coupling": 1.99}, "below_the_conduction_band_eV": {"HSE06": -0.04, "screened hybrid": 0.19, "r²SCAN+rVV10": -0.25, "rev-vdW-DF2": -0.28, "r²SCAN+rVV10 with spin–orbit coupling": -0.26}}], "agreement_of_the_methods": "HSE06, r²SCAN+rVV10 and rev-vdW-DF2 agree on the sign of the formation energy from the elements, and span 0.31 eV, or 48% of the largest. HSE06, screened hybrid, r²SCAN+rVV10 and rev-vdW-DF2 agree on its charge at mid-gap, though a level lies close to there. From the vacuum, the 4 functionals' (+1/0) levels span 0.05 eV, or 2% of HSE06's gap. From the vacuum, the 4 functionals' (0/-1) levels span 0.05 eV, or 2% of HSE06's gap.", "states": [{"charge": 1, "method": "HSE06", "net_spin_μB": 0, "structure": "One F lies 0.34 Å inwards from a site of S, with 3 Mo at 2.19 Å.", "Bader_charges_e": ["F -0.72"], "one_electron_levels_in_the_gap_eV": {"HSE06": ["2.03 (×2): empty, 76% on Mo, 22% on S", "2.16: empty, 62% on Mo, 28% on S, 10% on F"], "r²SCAN+rVV10 with spin–orbit coupling": ["1.49 (×4): empty", "1.56 (×2): empty"]}, "charge_correction_eV": 0.75, "nearest_atoms": ["F 0.00 0.00 1.18", "Mo 0.00 -1.81 -0.05", "Mo 1.57 0.91 -0.05", "Mo -1.57 0.91 -0.05", "S 0.00 0.00 -1.60", "S 1.55 -2.70 1.52", "S 1.56 2.69 1.52", "S -1.55 -2.70 1.52", "S -1.56 2.69 1.52", "S 3.11 0.01 1.52", "S -3.11 0.01 1.52"]}, {"charge": 0, "method": "HSE06", "net_spin_μB": 1, "structure": "One F lies 0.22 Å inwards and 0.29 Å sideways from a site of S, with 2 Mo at 2.13 Å. From it, that site's other neighbours are 1 Mo at 2.64 Å.", "largest_moments_μB": ["Mo 0.78", "F 0.06", "Mo 0.05", "Mo 0.05"], "Bader_charges_e": ["F -0.73"], "one_electron_levels_in_the_gap_eV": {"HSE06": ["0.67: up, filled, 64% on Mo, 28% on S, 8% on F"], "r²SCAN+rVV10 with spin–orbit coupling": ["0.88: filled"]}, "nearest_atoms": ["F 0.00 0.00 1.30", "Mo 0.23 -1.66 -0.01", "Mo -1.33 1.03 -0.01", "Mo 1.90 1.09 -0.17", "S 0.25 0.15 -1.57", "S -2.90 0.14 1.54", "S -1.33 -2.58 1.54", "S -1.30 2.84 1.54", "S 1.81 -2.54 1.54", "S 3.35 0.17 1.48", "S 1.82 2.82 1.48", "Mo -2.89 -1.67 -0.02"]}, {"charge": -1, "method": "HSE06", "net_spin_μB": 2, "structure": "One F lies 0.12 Å inwards and 0.29 Å sideways from a site of S, with 1 Mo at 2.06 Å. From it, that site's other neighbours are 2 Mo at 2.55 Å.", "largest_moments_μB": ["Mo 0.82", "Mo 0.82", "Mo 0.16", "F 0.13", "Mo -0.10"], "Bader_charges_e": ["F -0.75"], "one_electron_levels_in_the_gap_eV": {"HSE06": ["1.02: up, filled, 63% on Mo, 27% on S, 10% on F", "1.15: up, filled, 68% on Mo, 25% on S, 6% on F", "0.06: down, filled, 64% on Mo, 36% on S", "0.15: down, filled, 69% on Mo, 31% on S"], "r²SCAN+rVV10 with spin–orbit coupling": ["0.12: filled", "1.22: filled", "1.35: filled"]}, "charge_correction_eV": 0.77, "nearest_atoms": ["F 0.00 0.00 1.39", "Mo 0.00 -1.53 0.02", "Mo -1.62 1.24 -0.14", "Mo 1.62 1.24 -0.14", "S -1.58 -2.43 1.55", "S 1.58 -2.43 1.55", "S 0.00 0.29 -1.57", "S 3.10 0.31 1.50", "S -3.10 0.31 1.49", "S -1.55 2.98 1.49", "S 1.55 2.98 1.49"], "next_states_found": [{"higher_by_eV": {"HSE06": 0.03}, "net_spin_μB": 0, "structure": "One F lies 0.09 Å inwards and 0.33 Å sideways from a site of S, with 1 Mo at 2.05 Å. From it, that site's other neighbours are 2 Mo at 2.58 Å. Its moments are opposed (a broken-symmetry state), so this isn't a true gap between multiplets."}, {"higher_by_eV": {"HSE06": 0.08}, "net_spin_μB": 0, "structure": "One F lies 0.08 Å inwards and 0.47 Å sideways from a site of S, with 2 Mo at 2.13 Å. From it, that site's other neighbours are 1 Mo at 2.90 Å."}]}], "run_times": ["r²SCAN+rVV10 single point in our DFT code (48 atoms): 16 s on 4 vCPUs (AMD EPYC).", "r²SCAN+rVV10 rough relaxations of the search, up to eight in turn, in our DFT code, 18 runs (48 atoms): 37 to 1,674 s each on 4 vCPUs (AMD EPYC).", "relaxations with a learned potential, and not DFT (48 atoms): 6 s on one shared H100.", "relaxations with the learned potential PET-MAD, and not DFT (48 atoms): 121 s on 16 vCPUs (AMD EPYC).", "r²SCAN+rVV10 single point in our DFT code, 5 runs (108 atoms): 28 to 71 s each on 16 vCPUs (AMD EPYC).", "r²SCAN+rVV10 relaxation in our DFT code, 10 runs (108 atoms): 30 to 862 s each on 16 vCPUs (AMD EPYC, Intel Xeon).", "HSE06 single point in our DFT code (108 atoms): 13 s on one H200.", "HSE06 relaxation in our DFT code, 10 runs (108 atoms): 90 to 1,163 s each on 16 vCPUs (AMD EPYC, Intel Xeon).", "HSE06 search for a lower electronic state in our DFT code, 4 runs (108 atoms): 938 to 4,490 s each on 16 vCPUs (AMD EPYC, Intel Xeon).", "r²SCAN+rVV10 search for a lower electronic state in our DFT code, 4 runs (108 atoms): 157 to 277 s each on 16 vCPUs (AMD EPYC).", "screened hybrid single point in our DFT code (108 atoms): 24 s on one H200.", "screened hybrid single point with a search for a lower electronic state in our DFT code (108 atoms): 830 s on 16 vCPUs (AMD EPYC).", "rev-vdW-DF2 single point in our DFT code (108 atoms): 30 s on 16 vCPUs (AMD EPYC).", "rev-vdW-DF2 relaxation with a search for a lower electronic state in our DFT code, 3 runs (108 atoms): 67 to 142 s each on 16 vCPUs (AMD EPYC).", "r²SCAN+rVV10 spin–orbit single point in our DFT code (108 atoms): 11 s on one H200.", "r²SCAN+rVV10 spin–orbit single point with a search for a lower electronic state in our DFT code (108 atoms): 162 s on 32 vCPUs (AMD EPYC).", "screened hybrid single point with a search for a lower electronic state in our DFT code, 2 runs (108 atoms): 94 to 98 s each on one H200.", "r²SCAN+rVV10 spin–orbit single point with a search for a lower electronic state in our DFT code (108 atoms): 32 s on one H200.", "r²SCAN+rVV10 spin–orbit single point with a search for a lower electronic state in our DFT code (108 atoms): 41 s on one H100."]}